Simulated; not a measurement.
{"material": "amorphous SiO₂/largely crystalline HfO₂ with an oxide layer of 75% Sc and 25% Ag", "family": "dipole layers between amorphous silica and largely crystalline hafnia", "design": {"dopant": "Sc", "codopant": "Ag", "share": 25}, "added_cations_1e14_per_cm2": {"Ag": 1.81, "Sc": 5.44}, "method": "Learned potentials made this structure. NEP89 quenched the two films, and PET-MAD relaxed them, and then, with every mass set to 25 u, melted the middle of the stack at 5000 K, held it at 3200 K for 4.5 ps, cooled it to 1400 K in 9 ps and then to 100 K, and relaxed it. r²SCAN at 500 eV (PAW, Γ point, dipole correction) then relaxed it for up to 12 steps, towards 0.12 eV/Å. Atoms tagged 0 stayed where the potentials put them, and those tagged 2 moved as one body. The undoped stacks' and crystalline oxides' values were calculated beforehand in the DFT code, with the same PAW files. A threshold shift is the vacuum step of a blank, which is the same stack with a layer of HfO₂, less this stack's.", "check_against_measurements": "This method missed its check: for six elements, differences between mean shifts were 0.32 V off, where 0.25 was allowed and predicting no change gives 0.44. That supports a large change's direction, and not its size. The other quantities are unchecked. No measured shift was compared for Ag. Measured with Sc alone, in other stacks: −0.05 V for a whole film of its oxide, with fixed charge taken out (Adachi et al., ECS Transactions 11(4), 157, 2007).", "limits": "There is no silicon channel, gate metal or fixed charge, and the layer was put at the interface by hand. The potentials have no explicit long-range electrostatics. PET-MAD's energies favour large dipoles more than r²SCAN's do, so it probably exaggerates differences between layers. The slab's free faces can set its gap. The melt's height is fixed by an assumed volume for each oxide, which the added thickness mostly repeats.", "note": "This is one small glass. Its step scatters from glass to glass by 0.6 to 1.2 V, depending on the layer, so only the mean of many is a prediction. A state's shares are as the DFT code divides it among the atoms, and another division would give other shares.", "zero_of_the_shifts": "The blank only adds HfO₂ to HfO₂, which should shift nothing, yet its vacuum step lies 0.26 ± 0.05 V from that of the stack with no layer, for an unknown cause. So the zero of these shifts is unsure by about that much, and those from the blank were mostly more negative than the measured ones.", "threshold_shift_of_all_cells_V": {"mean": -0.388, "standard_error": 0.074, "cells": 125, "mean_from_the_stack_with_no_layer": -0.122}, "r2SCAN": {"vacuum_step_hafnia_less_silica_eV": -1.252, "slab_gap_eV": 3.264, "highest_filled_state_shares": {"O": 0.45, "Si": 0.01, "Hf": 0.01, "Ag": 0.5, "Sc": 0.02}, "lowest_empty_state_shares": {"O": 0.5, "Si": 0.04, "Hf": 0.19, "Ag": 0.17, "Sc": 0.1}, "threshold_shift_V": -0.341, "largest_force_left_eV_per_angstrom": 0.12, "dopants": {"Ag": {"effective_coordination_number": 3.5, "oxygen_bond_angstrom": 2.308, "share_of_its_oxygens_on_Si": 0.75, "share_of_its_oxygens_on_Hf": 0.25}, "Sc": {"effective_coordination_number": 4.66, "oxygen_bond_angstrom": 2.061, "share_of_its_oxygens_on_Si": 0.29, "share_of_its_oxygens_on_Hf": 0.71}}, "Si_O_Si_bridges": 43, "oxygens_on_one_Si": 10, "O_O_bonds": 0}, "structure_from_the_learned_potentials": {"cell_angstrom": [10.5, 10.5, 28.0], "elements": "O O O Si O Si O Si O O O Si Si O Si O Si O O Si O O O Si Si O O O Si Si O Si O Si O Si O Si O Si O O Si O Si O O O O Si O O O O O O O O O O Si O Si O Si O O O O O Si O O O O O Hf O Hf Hf Hf Hf O O O O Hf O O Hf O O Hf O O Hf O O Hf O O O Hf O O O O Hf O Hf Hf O O O Hf O Hf O Hf O Hf O O Hf O O O O O O O O O O Hf Hf O Hf O Hf O O Hf O O O Ag O O Sc O Sc Sc Sc O O Sc Ag O O Sc O", "tags": "000101100101110000010110110111000110101010011011010010101100001101010001111121112211212122222212221121112121221222111212111222212112112122122112111111111111111111", "positions_angstrom": [[5.747, 2.725, 7.438], [1.735, 3.892, 5.469], [0.318, 4.396, 7.616], [6.554, 2.795, 8.825], [6.294, 5.914, 7.298], [4.378, 2.159, 12.594], [2.074, 4.182, 9.646], [0.259, 4.372, 5.988], [9.318, 0.576, 5.207], [10.394, 6.126, 13.1], [5.131, 6.697, 5.202], [9.519, 8.87, 11.244], [0.727, 4.935, 9.132], [9.342, 4.442, 15.304], [8.843, 1.992, 5.868], [10.344, 5.91, 5.585], [7.461, 5.685, 8.4], [9.013, 8.357, 5.847], [1.593, 8.544, 7.571], [8.306, 1.073, 10.337], [6.5, 4.325, 5.247], [7.265, 1.346, 9.108], [10.182, 9.426, 12.625], [5.953, 2.95, 5.849], [1.309, 8.069, 9.098], [5.221, 8.65, 9.916], [3.918, 0.04, 8.434], [10.187, 4.879, 10.441], [0.01, 4.849, 12.096], [4.114, 8.922, 8.825], [9.634, 3.344, 5.378], [9.035, 6.769, 6.049], [1.346, 0.962, 8.24], [2.775, 4.324, 11.134], [5.775, 3.059, 12.757], [6.416, 5.857, 5.668], [0.161, 8.757, 10.052], [2.049, 9.017, 6.089], [5.828, 3.187, 10.229], [10.226, 0.905, 8.271], [7.122, 6.501, 9.706], [4.352, 7.884, 7.541], [3.193, 3.701, 6.197], [1.034, 6.514, 8.979], [7.42, 6.517, 11.293], [0.735, 9.336, 5.231], [2.783, 8.389, 9.75], [4.087, 2.004, 14.194], [9.304, 1.963, 7.437], [6.804, 3.415, 11.54], [8.743, 6.346, 7.622], [9.842, 10.011, 7.544], [1.566, 4.441, 12.205], [4.4, 3.028, 5.284], [8.348, 10.006, 10.85], [3.531, 5.275, 6.678], [3.755, 5.581, 11.222], [3.413, 2.884, 11.558], [7.236, 1.981, 5.532], [2.794, 10.474, 6.196], [9.833, 9.723, 5.944], [7.792, 6.409, 5.094], [9.221, 3.149, 14.253], [7.442, 4.901, 11.702], [3.943, 6.858, 6.304], [9.827, 1.208, 9.803], [7.516, 4.09, 8.717], [8.771, 7.446, 11.415], [2.828, 7.73, 5.491], [3.059, 2.506, 7.319], [2.815, 0.906, 7.549], [7.895, 2.173, 11.45], [0.72, 5.326, 17.125], [7.333, 7.718, 17.196], [2.148, 2.688, 19.345], [3.845, 8.387, 13.067], [0.451, 5.54, 22.476], [7.458, 5.03, 17.276], [9.087, 9.024, 17.318], [0.584, 6.511, 18.858], [2.202, 8.205, 21.371], [7.45, 5.541, 22.476], [9.359, 7.929, 19.062], [0.552, 2.729, 17.345], [7.451, 6.794, 20.892], [4.315, 7.717, 16.885], [9.2, 8.204, 21.374], [5.667, 5.466, 19.058], [7.448, 4.069, 21.088], [5.697, 2.954, 21.378], [0.449, 9.32, 21.088], [9.198, 4.393, 22.903], [7.451, 0.289, 22.482], [7.448, 1.543, 20.9], [5.655, 7.997, 19.197], [0.45, 0.288, 22.482], [5.704, 9.642, 22.903], [2.2, 4.391, 22.905], [5.586, 3.931, 17.713], [2.172, 7.851, 19.161], [7.453, 9.322, 21.085], [10.268, 1.954, 14.524], [7.408, 1.255, 18.661], [3.864, 5.253, 17.278], [5.695, 1.586, 22.854], [9.571, 7.27, 15.967], [2.198, 6.834, 22.843], [0.512, 1.277, 18.779], [5.7, 6.836, 22.846], [3.949, 5.541, 22.474], [5.932, 2.283, 15.14], [3.946, 4.068, 21.086], [9.198, 9.64, 22.906], [9.201, 1.584, 22.854], [2.224, 3.902, 17.752], [2.237, 5.329, 19.188], [0.223, 0.072, 14.309], [2.197, 1.581, 22.856], [7.451, 6.463, 18.83], [5.697, 4.395, 22.9], [3.933, 6.769, 18.78], [5.412, 4.158, 15.566], [4.606, 0.606, 12.232], [2.198, 2.951, 21.381], [0.45, 6.793, 20.89], [3.95, 6.794, 20.89], [2.202, 9.639, 22.901], [5.838, 2.674, 19.296], [9.202, 6.834, 22.848], [9.303, 5.427, 18.99], [5.286, 10.485, 15.586], [0.45, 1.541, 20.899], [2.118, 0.249, 18.484], [6.832, 2.347, 17.001], [9.198, 2.953, 21.38], [4.317, 6.162, 15.491], [3.947, 1.542, 20.898], [5.703, 8.205, 21.371], [8.978, 2.664, 19.068], [3.952, 0.288, 22.481], [3.954, 9.321, 21.087], [5.494, 0.154, 18.577], [5.74, 9.251, 17.194], [0.45, 4.068, 21.088], [10.308, 9.892, 16.05], [6.265, 7.238, 12.096], [6.218, 9.769, 11.661], [2.09, 10.42, 14.3], [3.888, 2.708, 17.403], [3.992, 10.192, 13.992], [7.523, 10.241, 17.117], [3.78, 1.249, 18.847], [4.413, 7.443, 11.429], [9.403, 4.03, 17.548], [9.596, 3.692, 12.769], [7.733, 2.523, 14.37], [0.453, 6.052, 15.07], [1.697, 8.2, 12.759], [6.105, 6.762, 14.898], [2.443, 6.186, 14.886], [7.786, 6.242, 15.644], [9.353, 0.124, 18.687]]}, "structure_after_r2SCAN": {"cell_angstrom": [10.5, 10.5, 28.0], "elements": "O O O Si O Si O Si O O O Si Si O Si O Si O O Si O O O Si Si O O O Si Si O Si O Si O Si O Si O Si O O Si O Si O O O O Si O O O O O O O O O O Si O Si O Si O O O O O Si O O O O O Hf O Hf Hf Hf Hf O O O O Hf O O Hf O O Hf O O Hf O O Hf O O O Hf O O O O Hf O Hf Hf O O O Hf O Hf O Hf O Hf O O Hf O O O O O O O O O O Hf Hf O Hf O Hf O O Hf O O O Ag O O Sc O Sc Sc Sc O O Sc Ag O O Sc O", "tags": "000101100101110000010110110111000110101010011011010010101100001101010001111121112211212122222212221121112121221222111212111222212112112122122112111111111111111111", "positions_angstrom": [[5.747, 2.725, 7.438], [1.735, 3.892, 5.469], [0.318, 4.396, 7.616], [6.568, 2.784, 8.811], [6.294, 5.914, 7.298], [4.343, 1.96, 12.451], [2.087, 4.114, 9.58], [0.259, 4.372, 5.988], [9.318, 0.576, 5.207], [10.422, 6.029, 13.026], [5.131, 6.697, 5.202], [9.49, 8.795, 11.198], [0.761, 4.913, 9.104], [9.288, 4.267, 15.17], [8.843, 1.992, 5.868], [10.344, 5.91, 5.585], [7.461, 5.685, 8.4], [9.013, 8.357, 5.847], [1.593, 8.544, 7.571], [8.286, 1.013, 10.302], [6.5, 4.325, 5.247], [7.265, 1.323, 9.068], [10.113, 9.328, 12.587], [5.953, 2.95, 5.849], [1.328, 8.046, 9.091], [5.24, 8.648, 9.907], [3.918, 0.04, 8.434], [10.203, 4.851, 10.382], [0.031, 4.756, 12.016], [4.13, 8.928, 8.823], [9.634, 3.344, 5.378], [9.035, 6.769, 6.049], [1.346, 0.962, 8.24], [2.792, 4.204, 11.062], [5.728, 2.877, 12.7], [6.416, 5.857, 5.668], [0.138, 8.683, 10.017], [2.049, 9.017, 6.089], [5.81, 3.152, 10.198], [10.226, 0.905, 8.271], [7.074, 6.461, 9.712], [4.352, 7.884, 7.541], [3.193, 3.701, 6.197], [1.117, 6.476, 8.972], [7.374, 6.461, 11.294], [0.735, 9.336, 5.231], [2.798, 8.375, 9.738], [4.022, 1.765, 14.038], [9.304, 1.963, 7.437], [6.766, 3.339, 11.52], [8.743, 6.346, 7.622], [9.842, 10.011, 7.544], [1.577, 4.316, 12.13], [4.4, 3.028, 5.284], [8.326, 9.939, 10.782], [3.531, 5.275, 6.678], [3.787, 5.446, 11.172], [3.396, 2.74, 11.437], [7.236, 1.981, 5.532], [2.794, 10.474, 6.196], [9.833, 9.723, 5.944], [7.792, 6.409, 5.094], [9.21, 2.989, 14.1], [7.364, 4.842, 11.726], [3.943, 6.858, 6.304], [9.817, 1.178, 9.803], [7.516, 4.09, 8.717], [8.74, 7.37, 11.396], [2.828, 7.73, 5.491], [3.059, 2.506, 7.319], [2.815, 0.906, 7.549], [7.866, 2.11, 11.414], [0.632, 5.065, 16.991], [7.243, 7.488, 17.03], [2.037, 2.414, 19.175], [3.716, 8.196, 12.954], [0.34, 5.265, 22.308], [7.355, 4.796, 17.112], [8.991, 8.806, 17.197], [0.472, 6.268, 18.7], [2.091, 7.929, 21.203], [7.339, 5.265, 22.308], [9.239, 7.679, 18.932], [0.438, 2.487, 17.187], [7.341, 6.518, 20.724], [4.242, 7.464, 16.725], [9.09, 7.928, 21.206], [5.564, 5.207, 18.896], [7.338, 3.794, 20.92], [5.587, 2.678, 21.21], [0.339, 9.044, 20.92], [9.088, 4.117, 22.735], [7.341, 0.013, 22.314], [7.338, 1.267, 20.732], [5.564, 7.73, 19.034], [0.34, 0.012, 22.314], [5.594, 9.366, 22.735], [2.09, 4.115, 22.737], [5.48, 3.672, 17.561], [2.068, 7.59, 18.988], [7.342, 9.046, 20.917], [10.289, 1.823, 14.335], [7.294, 1.0, 18.505], [3.765, 5.0, 17.132], [5.584, 1.31, 22.686], [9.535, 7.054, 15.926], [2.088, 6.558, 22.675], [0.401, 1.027, 18.608], [5.589, 6.56, 22.678], [3.838, 5.265, 22.306], [5.895, 2.076, 14.954], [3.836, 3.792, 20.918], [9.088, 9.364, 22.738], [9.091, 1.308, 22.686], [2.12, 3.649, 17.604], [2.122, 5.068, 19.037], [0.192, -0.092, 14.219], [2.087, 1.305, 22.688], [7.336, 6.221, 18.669], [5.587, 4.12, 22.732], [3.833, 6.516, 18.617], [5.31, 3.909, 15.415], [4.576, 0.423, 12.044], [2.087, 2.675, 21.213], [0.339, 6.517, 20.722], [3.84, 6.518, 20.722], [2.092, 9.363, 22.733], [5.731, 2.409, 19.125], [9.092, 6.558, 22.68], [9.196, 5.175, 18.829], [5.252, 10.233, 15.387], [0.339, 1.265, 20.731], [1.988, -0.013, 18.299], [6.742, 2.106, 16.83], [9.088, 2.677, 21.212], [4.246, 5.903, 15.356], [3.836, 1.266, 20.73], [5.592, 7.929, 21.204], [8.857, 2.412, 18.903], [3.842, 0.012, 22.313], [3.844, 9.045, 20.919], [5.363, -0.098, 18.384], [5.65, 9.013, 17.009], [0.34, 3.792, 20.92], [10.165, 9.744, 15.938], [6.224, 7.214, 12.074], [6.289, 9.588, 11.8], [2.038, 10.144, 14.252], [3.781, 2.457, 17.246], [3.914, 9.997, 13.84], [7.422, 10.006, 16.982], [3.65, 0.985, 18.676], [4.363, 7.358, 11.326], [9.278, 3.773, 17.41], [9.577, 3.621, 12.652], [7.731, 2.35, 14.233], [0.375, 5.815, 15.056], [1.624, 7.545, 12.932], [6.037, 6.496, 14.757], [2.37, 5.938, 14.784], [7.715, 6.034, 15.519], [9.238, -0.126, 18.574]]}, "run_times": ["melt and quench of 2 cells with the learned potential PET-MAD, 64 runs (162 atoms): 1,986 to 4,595 s each on 4 vCPUs (AMD EPYC, Intel Xeon).", "r²SCAN relaxation, 125 runs (162 atoms): 136 to 668 s each on 16 vCPUs (AMD EPYC, Intel Xeon).", "HSE06 single point, 4 runs (162 atoms): 524 to 683 s each on 16 vCPUs (AMD EPYC)."]}